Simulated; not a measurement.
{"material": "YB₂ on GaN(0001)", "family": "contacts to nitride semiconductors", "design": {"semiconductor": "GaN", "face": "(0001)", "contact": "YB2"}, "name": "YB₂ on GaN(0001)", "semiconductor": "GaN", "semiconductor_face": "(0001)", "contact": "YB2", "contact_structure": "relaxed from COD 1510853", "contact_space_group": "P6/mmm", "spin": "none, so any magnetic order is left out", "terminating_element": null, "segregated_element": null, "method": "Periodic cells of alternating semiconductor and contact, each with two interfaces and its own orientation of the contact, which takes the strain. The learned potential PET-MAD chose each cell's endings and arrangement. Our DFT code then relaxed all but the semiconductor's middle in r²SCAN (PAW, 480 eV). A barrier joins r²SCAN's Fermi level to the bulk's HSE06 band edges through the electrostatic potential in that middle, with spin–orbit coupling in the valence edge. It is the named face's, and the interface energy is the mean of that face's and the opposite one's. The interface energy is against the bulk semiconductor and the strained contact, whose strain energy is the learned potential's, at the chemical potentials given, which are in the middle of any range that is left free, and against the pure element for any added atoms. That with no reservoir has each cell at the potentials that favour it least, of those that the two crystals allow. A relaxation has settled once its forces are under 0.12 eV/Å and the next step promises under 0.03 eV, or once they are under 0.35 eV/Å and two steps have gained under 0.03 eV.", "check_against_measurements": {"summary": "This method failed its comparison with measurements on such contacts. Against published electron barriers of 13 contacts on GaN and AlN, it was 1.16 eV off (root mean square), though studies of n-type and p-type layers differ by more than that among themselves. Within one study, the difference between two contacts was 1.00 eV off, which is worse than the 0.42 eV of predicting none. AlGaN₂, BN, most compounds and interface energies are unchecked. That comparison came before the search was made to favour stoichiometric faces, and a rerun of most of its cases was still worse than predicting none. The calculated gaps of GaN and AlN are 3.15 and 5.61 eV, against a measured 3.43 (Liu et al., MRS Proceedings) and 6.02 (Physical Review B 82, 075208, 2010). So these values are this method's, and aren't known to be a real contact's.", "properties": {}}, "notes": ["with one cell, the barrier is that of the arrangement found, and another search could give a different one", "on this polar face the barrier is rough, as the potential's slope in the semiconductor's middle is followed in a straight line to the face", "every interface is clean and at 0 K; the search lets the outer 3 to 4 Å of each crystal mix, which for a reactive metal can take up most or all of the contact, as that may be only 11 Å thick", "the search is short and can miss the lowest arrangement, and the barriers have no image lowering or band bending", "the k-mesh is shifted to leave out the zone's centre, so states at a band's very edge aren't sampled; a negative barrier means that the Fermi level lies in the band, and its size is rough", "VASP supplied the band edges' small steps from the k-mesh to the true extrema, and the spin–orbit shift", "in choosing the cells, any more or less N than a stoichiometric face has was priced at whichever end of the semiconductor's range of chemical potentials favours it least", "the search could add or remove outer atoms, so the element that meets the contact needn't be the one that usually ends this face"], "caution": "Some of these results are doubtful; see the notes after them.", "electron_barrier_eV": 0.21, "hole_barrier_eV": 2.94, "hse06_band_gap_eV": 3.15, "interface_energy_J_per_m2": 0.3, "interface_energy_with_no_reservoir_J_per_m2": 2.15, "values_are": "means over the cells", "cells_without_a_result": 0, "barrier_standard_error_eV": 0.27, "barrier_standard_error_is": "from the 0.27 eV by which such a contact's cells usually scatter", "chemical_potentials_against_the_elements_eV": {"Ga": -0.65, "N": -0.65, "Y": -0.96, "B": -0.48}, "cells": [{"contact_face": "(0001)", "contact_strains_percent": [-3.4, -3.4], "area_angstrom2": 26.4, "formula": "B18Ga25N27Y14", "electron_barrier_eV": 0.21, "hole_barrier_eV": 2.94, "interface_energy_J_per_m2": 0.3, "rough_electron_barrier_at_the_opposite_face_eV": -0.14, "depth_of_the_deepest_atom_whose_bonding_differs_from_the_bulks_angstrom": 5.1, "k_mesh": [6, 6, 1], "largest_force_eV_per_angstrom": 0.117, "relaxation_settled": true, "thickest_mixed_layer_angstrom": 1.3, "contact_atoms": 32, "contact_atoms_over_3.6_angstrom_from_the_semiconductors": 22, "structure_from_the_learned_potential": {"lattice_angstrom": [[0.0, 5.523, 0.0], [-4.783, -2.761, 0.0], [-0.303, 0.714, 38.023]], "species": ["B", "B", "B", "B", "B", "B", "Y", "Y", "Y", "N", "N", "N", "Ga", "Ga", "Y", "N", "N", "N", "Ga", "Ga", "Ga", "N", "N", "N", "Ga", "Ga", "Ga", "N", "N", "N", "Ga", "Ga", "Ga", "N", "N", "N", "Ga", "Ga", "Ga", "N", "N", "N", "Ga", "Ga", "Ga", "N", "N", "N", "Ga", "Ga", "Ga", "Ga", "N", "Ga", "N", "Ga", "N", "Y", "Ga", "Ga", "N", "N", "N", "Y", "Y", "Y", "B", "B", "B", "B", "B", "B", "Y", "Y", "Y", "B", "B", "B", "B", "B", "B", "Y", "Y", "Y"], "cartesian_positions_angstrom": [[-1.582, 2.751, -14.743], [-4.768, 2.755, -14.742], [-3.178, -0.006, -14.743], [-1.581, 4.594, -14.738], [-4.77, -0.929, -14.738], [-3.176, 1.832, -14.738], [-3.179, 3.673, -12.861], [-1.581, 0.919, -12.861], [-4.767, 0.912, -12.86], [-1.585, 2.625, -11.092], [-4.66, 2.825, -11.092], [-3.293, 0.063, -11.088], [-4.773, -0.924, -10.22], [-3.179, 1.838, -10.22], [-1.584, 4.598, -10.045], [-3.185, 1.842, -8.247], [-4.779, -0.92, -8.247], [-1.592, 4.603, -7.885], [-1.591, 2.73, -7.44], [-4.752, 2.778, -7.439], [-3.214, 0.018, -7.44], [-3.214, 0.017, -5.519], [0.028, 0.016, -5.518], [-1.593, 2.731, -5.519], [0.002, 1.842, -4.839], [-1.593, -0.919, -4.886], [-3.187, 1.842, -4.839], [0.0, 1.841, -2.917], [-1.594, -0.92, -2.917], [-3.188, 1.841, -2.917], [-3.188, 0.0, -2.277], [0.0, 0.0, -2.277], [-1.594, 2.761, -2.277], [-3.188, 0.0, -0.32], [0.0, 0.0, -0.32], [-1.594, 2.761, -0.32], [0.0, 1.841, 0.32], [-1.594, -0.92, 0.32], [-3.188, 1.841, 0.32], [0.0, 1.841, 2.277], [-1.594, -0.92, 2.277], [-3.188, 1.841, 2.277], [-3.188, 0.0, 2.917], [0.0, 0.0, 2.917], [-1.594, 2.761, 2.917], [-3.202, 0.008, 4.886], [-0.007, 0.008, 4.912], [-1.578, 2.742, 4.885], [0.019, 1.831, 5.508], [-1.599, -0.918, 5.555], [-3.199, 1.855, 5.495], [-1.486, 3.166, 7.651], [-3.024, 1.895, 7.488], [-2.734, -0.033, 7.796], [-4.63, -0.795, 7.769], [-4.376, 2.847, 8.582], [-1.415, -0.735, 9.142], [-0.303, 2.567, 10.453], [-3.483, 2.627, 10.929], [-1.828, -0.264, 10.992], [-3.433, 0.723, 11.696], [-0.32, 0.696, 11.879], [-1.913, 3.467, 11.873], [-1.887, 1.634, 13.49], [-3.501, -1.133, 13.494], [-0.289, 4.377, 13.502], [-1.886, -0.219, 15.38], [-3.484, 2.548, 15.384], [-0.299, 2.542, 15.39], [-3.485, 0.705, 15.393], [-0.297, 0.703, 15.41], [-1.892, 3.467, 15.409], [-3.484, -1.134, 17.373], [-0.295, 4.386, 17.373], [-1.892, 1.625, 17.373], [-1.888, 3.467, 19.336], [-3.482, 0.706, 19.337], [-0.293, 0.706, 19.336], [-3.481, 2.546, 19.336], [-0.293, 2.545, 19.336], [-1.887, -0.216, 19.336], [-3.482, -1.134, 21.304], [-0.294, 4.389, 21.304], [-1.888, 1.627, 21.304]]}, "structure_relaxed_in_r2scan": {"lattice_angstrom": [[0.0, 5.523, 0.0], [-4.783, -2.761, 0.0], [-0.305, 0.706, 38.035]], "species": ["B", "B", "B", "B", "B", "B", "Y", "Y", "Y", "N", "N", "N", "Ga", "Ga", "Y", "N", "N", "N", "Ga", "Ga", "Ga", "N", "N", "N", "Ga", "Ga", "Ga", "N", "N", "N", "Ga", "Ga", "Ga", "N", "N", "N", "Ga", "Ga", "Ga", "N", "N", "N", "Ga", "Ga", "Ga", "N", "N", "N", "Ga", "Ga", "Ga", "Ga", "N", "Ga", "N", "Ga", "N", "Y", "Ga", "Ga", "N", "N", "N", "Y", "Y", "Y", "B", "B", "B", "B", "B", "B", "Y", "Y", "Y", "B", "B", "B", "B", "B", "B", "Y", "Y", "Y"], "cartesian_positions_angstrom": [[-1.59, 2.758, -14.771], [-4.777, 2.76, -14.772], [-3.186, -0.001, -14.771], [-1.589, 4.599, -14.76], [-4.777, -0.923, -14.755], [-3.183, 1.838, -14.755], [-3.188, 3.682, -12.908], [-1.594, 0.92, -12.907], [-4.78, 0.919, -12.908], [-1.581, 2.619, -11.066], [-4.652, 2.823, -11.066], [-3.292, 0.061, -11.068], [-4.77, -0.926, -10.254], [-3.176, 1.835, -10.254], [-1.58, 4.596, -10.067], [-3.184, 1.839, -8.224], [-4.778, -0.922, -8.224], [-1.59, 4.601, -7.874], [-1.59, 2.724, -7.456], [-4.747, 2.778, -7.456], [-3.215, 0.016, -7.457], [-3.211, 0.014, -5.505], [0.026, 0.014, -5.505], [-1.592, 2.733, -5.505], [0.002, 1.84, -4.854], [-1.592, -0.921, -4.906], [-3.187, 1.84, -4.854], [0.0, 1.841, -2.917], [-1.594, -0.92, -2.917], [-3.188, 1.841, -2.917], [-3.188, 0.0, -2.277], [0.0, 0.0, -2.277], [-1.594, 2.761, -2.277], [-3.188, 0.0, -0.32], [0.0, 0.0, -0.32], [-1.594, 2.761, -0.32], [0.0, 1.841, 0.32], [-1.594, -0.92, 0.32], [-3.188, 1.841, 0.32], [0.0, 1.841, 2.277], [-1.594, -0.92, 2.277], [-3.188, 1.841, 2.277], [-3.188, 0.0, 2.917], [0.0, 0.0, 2.917], [-1.594, 2.761, 2.917], [-3.205, 0.008, 4.856], [-0.003, 0.017, 4.901], [-1.583, 2.74, 4.851], [0.022, 1.844, 5.564], [-1.597, -0.919, 5.578], [-3.192, 1.853, 5.505], [-1.414, 3.172, 7.679], [-2.99, 1.921, 7.466], [-2.733, 0.018, 7.824], [-4.571, -0.809, 7.733], [-4.332, 2.846, 8.594], [-1.378, -0.724, 9.105], [-0.3, 2.56, 10.496], [-3.484, 2.595, 10.951], [-1.827, -0.269, 10.997], [-3.42, 0.699, 11.704], [-0.313, 0.679, 11.844], [-1.908, 3.454, 11.832], [-1.893, 1.63, 13.522], [-3.508, -1.127, 13.528], [-0.305, 4.372, 13.529], [-1.89, -0.221, 15.398], [-3.49, 2.546, 15.394], [-0.301, 2.542, 15.408], [-3.493, 0.705, 15.402], [-0.305, 0.701, 15.41], [-1.9, 3.467, 15.407], [-3.49, -1.136, 17.377], [-0.301, 4.384, 17.376], [-1.894, 1.623, 17.379], [-1.907, 3.472, 19.334], [-3.501, 0.711, 19.332], [-0.312, 0.711, 19.335], [-3.476, 2.538, 19.335], [-0.287, 2.537, 19.338], [-1.881, -0.224, 19.338], [-3.488, -1.137, 21.294], [-0.299, 4.386, 21.295], [-1.894, 1.624, 21.295]]}}], "notes_on_the_results": {"notes": ["at electron barriers under 0.29 eV the Fermi level is inside r²SCAN's own conduction band, whose electrons may hold the barrier up", "the search could add or remove atoms at the chemical potentials given, as if from a reservoir, and the interface energy includes what that gained; had the two crystals been their only source, with pure elements left over, the same cells would give 2.15 J/m², or less if those elements reacted in turn"]}, "run_times": ["structure search with the learned potential PET-MAD, 2 runs (84 to 202 atoms): 476 to 1,378 s each on 16 vCPUs (AMD EPYC).", "r²SCAN relaxation in our DFT code (84 atoms): 85 s on 16 vCPUs (AMD EPYC).", "r²SCAN single point in our DFT code (84 atoms): 246 s on 16 vCPUs (AMD EPYC)."]}